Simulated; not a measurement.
{"formula": "Ni12Al3Si", "space_group": "P4/mmm", "property": "electric field gradients and quadrupole couplings", "method": {"name": "r²SCAN", "program": "our DFT code", "known_error": "In our tests on 74 crystals, none a known magnet or with a U, 83 quadrupole couplings lay typically 10% from the measured ones, but small ones can be far off, and in four salts with nearly degenerate d orbitals Fe's Mössbauer splittings were mostly 1.6 to 3 times too large."}, "notes": ["The gradients are for atoms at rest. Vzz is the tensor's principal value of largest size. A coupling is the size of eQVzz/h, for the isotope's tabulated quadrupole moment Q (Stone, IAEA, INDC(NDS)-0833, 2021). A site's number counts its element's sites in the structure's order.", "The gradients are those of the magnetic state, whose order, uneven filling of the orbitals or slight distortion can give a site a gradient or an asymmetry that the structure's symmetry forbids. Where it makes a site's atoms differ, the largest is given. An NQR line leaves out the hyperfine field of that order, which would split it."], "caution": "Some of these results are doubtful; see the notes after them.", "values": {"sites": {"Ni1": {"Vzz_1e21_V_per_m2": -1.62, "asymmetry": 0.0, "isotope": "61Ni", "quadrupole_coupling_size_MHz": 6.35, "highest_NQR_line_MHz": 3.17}, "Ni2": {"Vzz_1e21_V_per_m2": -3.97, "asymmetry": 0.0, "isotope": "61Ni", "quadrupole_coupling_size_MHz": 15.5, "highest_NQR_line_MHz": 7.77}, "Ni3": {"Vzz_1e21_V_per_m2": -1.92, "asymmetry": 0.0, "isotope": "61Ni", "quadrupole_coupling_size_MHz": 7.54, "highest_NQR_line_MHz": 3.77}, "Ni4": {"Vzz_1e21_V_per_m2": -1.43, "asymmetry": 0.22, "isotope": "61Ni", "quadrupole_coupling_size_MHz": 5.6, "highest_NQR_line_MHz": 2.82}, "Ni5": {"Vzz_1e21_V_per_m2": -3.21, "asymmetry": 0.14, "isotope": "61Ni", "quadrupole_coupling_size_MHz": 12.6, "highest_NQR_line_MHz": 6.31}, "Al1": {"Vzz_1e21_V_per_m2": -0.07, "asymmetry": 0.0, "Vzz_axis": "along c", "isotope": "27Al", "quadrupole_coupling_size_MHz": 0.25, "highest_NQR_line_MHz": 0.075}, "Al2": {"Vzz_1e21_V_per_m2": 0.07, "asymmetry": 0.0, "Vzz_axis": "along c", "isotope": "27Al", "quadrupole_coupling_size_MHz": 0.261, "highest_NQR_line_MHz": 0.078}, "Si": {"Vzz_1e21_V_per_m2": -0.01}}}, "structure": {"cell": {"a": 3.511, "c": 14.048}, "sites": [["Ni", "1a", 0, 0, 0], ["Ni", "1b", 0, 0, 0.5], ["Ni", "2g", 0, 0, 0.2532], ["Ni", "4i", 0, 0.5, 0.1261], ["Ni", "4i", 0, 0.5, 0.3797], ["Al", "1c", 0.5, 0.5, 0], ["Al", "2h", 0.5, 0.5, 0.2518], ["Si", "1d", 0.5, 0.5, 0.5]], "relaxed_in": "r²SCAN", "starting_structure": "a calculated one from the Alexandria database"}, "ground_state": {"method": "r²SCAN", "program": "our DFT code", "energy_above_hull_meV_per_atom": 2, "magnetic_order": "ferromagnetic"}, "notes_on_the_results": {"notes": ["By Löwdin's projections, Al1's p orbital along the axis of Vzz holds 0.85 electrons, and the two across it 0.84 each on average; Al2's p orbital along the axis of Vzz holds 0.84 electrons, and the two across it 0.84 each on average. These counts move charge from anions to cations, so they compare only between sites with like neighbours, and to about 0.03 electron. In our tests an imbalance of under 0.2 electron followed the gradient poorly.", "The gradient at Ni1, Ni2, Ni3, Ni4 and Ni5 is less sure than the known error says. In our repeats of gradients over 0.3 × 10²¹ V/m² that passed our other checks, our DFT code's and VASP's sizes differed by over a quarter at 17 of 48 sites of Ni and 12 of 44 of Ir, against 4% of all others.", "At Ni1, Ni2, Ni3, Ni4, Ni5 and Si, a coarser mesh of k-points may change the gradient by up to a quarter, or by 0.04 × 10²¹ V/m² where it is small.", "At Si the asymmetry comes out as 0.00. Only Vzz is given as a value, and it shows only that the gradient is near zero, since in a metal so small a one may be mostly the k-mesh's noise.", "The remaining notes are on the crystal's structure and ground state.", "DFT often gives a metal weak moments that the real one lacks, so this one's may not be real."]}, "run_times": {"this_property": ["Our DFT code, r²SCAN single point with electric field gradients, 2 runs (16 atoms, spin-polarised): 36 s (512 k-points) and 51 s (1,014 k-points) on 16 vCPUs (AMD EPYC).", "Our DFT code, r²SCAN single point (16 atoms, 1,200 k-points, spin-polarised): 84 s on 16 vCPUs (AMD EPYC).", "Together these used 46 vCPU-minutes."]}}